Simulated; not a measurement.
{"formula": "NpMn2", "space_group": "Fd-3m", "property": "Mössbauer parameters", "of": {"nucleus": "237Np"}, "method": {"name": "r²SCAN", "program": "dft", "known_error": "In our tests its isomer shifts missed 6 measured ones by 6 mm/s on average, of a range of 92."}, "notes": ["The parameters are for atoms at rest. They are calculated with harder PAW data than usual. Velocities are for the γ ray of 59.54 keV.", "The isomer shift is against NpAl₂, from the density at the nucleus by a straight line that is fitted to the measured shifts of 6 sites. So few sites, of which only one is in a metal, make the known error itself unsure. The one of Np(VI) was missed by 16 mm/s when it was left out of the fit.", "The remaining notes are on the crystal's structure and ground state.", "A partly filled 5f shell has several states in r²SCAN, and a calculation can end in one that is up to 0.1 eV per atom above the lowest, with another gap and another ranking of the magnetic orders. In our tests, r²SCAN's volumes for metals with moments on uranium, plutonium or americium ran from 6% too small to 15% too large.", "The ground state's moments on neptunium are the spins alone, without the orbital moments that spin–orbit coupling brings. The real moments on neptunium, and their order, may be quite different, and in many such metals they vanish.", "DFT can miss strong correlation in the 5f bands of neptunium, so the real states at the Fermi level may be quite different.", "r²SCAN can give a metal moments that are too large, or that the real one lacks, and can choose the wrong order.", "r²SCAN's large moments on Mn made several metals' volumes over 5% too large in our tests."], "caution": "The crystal's structure or ground state is in some doubt; see the notes after the results.", "values": {"sites": {"Np": {"isomer_shift_mm_per_s": -23, "quadrupole_coupling_mm_per_s": 0}}}, "structure": {"origin_choice": 2, "cell": {"a": 7.452}, "sites": [["Np", "8a", 0.125, 0.125, 0.125], ["Mn", "16d", 0.5, 0.5, 0.5]], "relaxed_in": "r²SCAN", "starting_structure": "a calculated one from the Materials Project"}, "ground_state": {"method": "r²SCAN", "program": "dft", "energy_above_hull_meV_per_atom": 41, "magnetic_order": "ferrimagnetic", "kind_of_order_is_decided_in_this_method": false}, "notes_on_the_results": {"notes": ["No hyperfine field is given, since at Np it usually comes mostly from the 5f electrons' orbital moment, which needs spin–orbit coupling.", "The remaining notes are on the crystal's structure and ground state.", "The magnetic order is undecided, since the lowest states are too close to rank with confidence."]}, "run_times": {"this_property": ["r²SCAN single point with electric field gradients (6 atoms, 16×16×16 k-mesh, spin-polarised, 800 eV cutoff): 42 s on 16 vCPUs (AMD EPYC).", "r²SCAN single point with electric field gradients (6 atoms, 12×12×12 k-mesh, spin-polarised, 800 eV cutoff): 89 s on 4 vCPUs (AMD EPYC).", "Together these used 17 vCPU-minutes."]}}